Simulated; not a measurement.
{"formula": "Ba4GaNbO8", "space_group": "P2_1/c", "property": "electric field gradients and quadrupole couplings", "method": {"name": "r²SCAN", "program": "dft", "known_error": "In our tests on 74 crystals, 83 quadrupole couplings of various elements lay typically 10% from the measured ones, and within 25% four times in five, though small ones can be far off."}, "notes": ["The gradients are for atoms at rest. Vzz is the tensor's principal value of largest size. A coupling is the size of eQVzz/h, for the isotope's tabulated quadrupole moment Q (Stone, IAEA, INDC(NDS)-0833, 2021). A site's number counts its element's sites in the structure's order.", "The remaining notes are on the crystal's structure and ground state.", "In a wide-gap oxide of Ti, V, Nb, Ta, Mo or W, the gap in r²SCAN is typically 0 to 15% below the measured edge of absorption, by our tests."], "caution": "Some of these results are doubtful; see the notes after them.", "values": {"sites": {"Ba1": {"Vzz_1e21_V_per_m2": -12.1, "asymmetry": 0.17, "isotope": "137Ba", "quadrupole_coupling_size_MHz": 68.8, "highest_NQR_line_MHz": 34.6}, "Ba2": {"Vzz_1e21_V_per_m2": 12.9, "asymmetry": 0.57, "isotope": "137Ba", "quadrupole_coupling_size_MHz": 73.8, "highest_NQR_line_MHz": 38.8}, "Ba3": {"Vzz_1e21_V_per_m2": -9.97, "asymmetry": 0.38, "isotope": "137Ba", "quadrupole_coupling_size_MHz": 56.9, "highest_NQR_line_MHz": 29.1}, "Ba4": {"Vzz_1e21_V_per_m2": -11.6, "asymmetry": 0.63, "isotope": "137Ba", "quadrupole_coupling_size_MHz": 66.4, "highest_NQR_line_MHz": 35.3}, "Ga": {"Vzz_1e21_V_per_m2": 5.65, "asymmetry": 0.83, "Vzz_axis": "towards a neighbouring O", "isotope": "69Ga", "quadrupole_coupling_size_MHz": 23.4, "highest_NQR_line_MHz": 13.0}, "Nb": {"Vzz_1e21_V_per_m2": 2.84, "asymmetry": 0.81, "isotope": "93Nb", "quadrupole_coupling_size_MHz": 22.0, "highest_NQR_line_MHz": 3.46}, "O1": {"Vzz_1e21_V_per_m2": 2.07, "asymmetry": 0.84, "isotope": "17O", "quadrupole_coupling_size_MHz": 1.28, "highest_NQR_line_MHz": 0.347}, "O2": {"Vzz_1e21_V_per_m2": 5.36, "asymmetry": 0.22, "isotope": "17O", "quadrupole_coupling_size_MHz": 3.32, "highest_NQR_line_MHz": 0.987}, "O3": {"Vzz_1e21_V_per_m2": 6.82, "asymmetry": 0.14, "isotope": "17O", "quadrupole_coupling_size_MHz": 4.22, "highest_NQR_line_MHz": 1.26}, "O4": {"Vzz_1e21_V_per_m2": 5.73, "asymmetry": 0.2, "isotope": "17O", "quadrupole_coupling_size_MHz": 3.55, "highest_NQR_line_MHz": 1.06}, "O5": {"Vzz_1e21_V_per_m2": -1.2, "asymmetry": 0.8, "isotope": "17O", "quadrupole_coupling_size_MHz": 0.742, "highest_NQR_line_MHz": 0.203}, "O6": {"Vzz_1e21_V_per_m2": 1.25, "asymmetry": 0.73, "isotope": "17O", "quadrupole_coupling_size_MHz": 0.776, "highest_NQR_line_MHz": 0.215}, "O7": {"Vzz_1e21_V_per_m2": -1.48, "asymmetry": 0.13, "isotope": "17O", "quadrupole_coupling_size_MHz": 0.916, "highest_NQR_line_MHz": 0.274}, "O8": {"Vzz_1e21_V_per_m2": 5.64, "asymmetry": 0.04, "isotope": "17O", "quadrupole_coupling_size_MHz": 3.49, "highest_NQR_line_MHz": 1.05}}}, "structure": {"cell": {"a": 7.526, "b": 6.031, "c": 20.921, "beta": 98.12}, "sites": [["Ba", "4e", 0.0137, 0.2445, 0.3623], ["Ba", "4e", 0.2032, 0.2264, 0.0474], ["Ba", "4e", 0.3518, 0.7243, 0.288], ["Ba", "4e", 0.4662, 0.7385, 0.0972], ["Ga", "4e", 0.2351, 0.7204, 0.9403], ["Nb", "4e", 0.1559, 0.2379, 0.2117], ["O", "4e", 0.0002, 0.5023, 0.2486], ["O", "4e", 0.0502, 0.7303, 0.3688], ["O", "4e", 0.1547, 0.6964, 0.5168], ["O", "4e", 0.2627, 0.0827, 0.4452], ["O", "4e", 0.2763, 0.0304, 0.6699], ["O", "4e", 0.2843, 0.0078, 0.1766], ["O", "4e", 0.3118, 0.2421, 0.7918], ["O", "4e", 0.4375, 0.6522, 0.4174]], "relaxed_in": "r²SCAN", "starting_structure": "a guess, made by putting other elements into another crystal's structure, and relaxing or resizing it with learned potentials"}, "ground_state": {"method": "r²SCAN", "program": "dft", "energy_above_hull_meV_per_atom": 0, "magnetic_order": "none"}, "notes_on_the_results": {"notes": ["By Löwdin's projections, Ga's p orbital along the axis of Vzz holds 0.46 electrons, and the two across it 0.47 each on average. These counts move charge from anions to cations, so they compare only between sites with like neighbours, and to about 0.03 electron. In our tests an imbalance of under 0.2 electron followed the gradient poorly.", "Where the asymmetry is near 1, Vzz's sign and axis say little."]}, "run_times": {"this_property": ["r²SCAN single point with electric field gradients (56 atoms, 50 k-points): 36 s on 16 vCPUs (AMD EPYC).", "r²SCAN single point (56 atoms, 50 k-points): 71 s on 16 vCPUs (AMD EPYC).", "Together these used 29 vCPU-minutes."]}}